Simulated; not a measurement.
{"formula": "Cs3AgHg2F9", "space_group": "P-3m1", "property": "relaxed structure and formation energy", "method": {"name": "r²SCAN", "program": "dft", "known_error": "On oxides and halides in our tests, it missed measured formation enthalpies by 0.07 eV per atom and volumes by 1% on average. Its competing phases and elements may have used any of our builds. Put on one zero, their energies agreed within 0.13 meV per atom in nine of ten, but about one magnetic run in fifty ended in another state."}, "notes": ["A learned potential took the relaxation's first steps, and DFT finished it. No distortion of lower symmetry was looked for, except any that an order of spins or orbitals brings, so the crystal may be unstable against one.", "The values with spin–orbit coupling rest on a further run, with no atom moved and the spins started along c. All the others leave it out.", "The hull is built from a list of measured and predicted phases of these elements, in the same method. Most of those were relaxed by a learned potential and then loosely by DFT, which in a few left the potential's cell as it was.", "In our tests the cohesive energies of 22 transition metals missed by 0.4 eV per atom on average, and a compound carries its elements' errors in proportion.", "The states at the Fermi level are averaged over about 0.1 eV.", "A label such as Cs1 counts that element's sites, in the structure's order.", "The formation energy is relative to bcc Cs, fcc Ag, solid Hg and F₂ molecules.", "Our list of phases has no other structure of this formula, so none was compared.", "Without a U, r²SCAN can turn an insulating oxide or halide with moments into a metal.", "r²SCAN can give a metal moments that are too large, or that the real one lacks, and can choose the wrong order."], "caution": "Some of these results are doubtful; see the notes after them.", "structure": {"cell": {"a": 6.407, "c": 7.855}, "sites": [["Cs", "1a", 0, 0, 0], ["Cs", "2d", "1/3", "2/3", 0.3351], ["Ag", "1b", 0, 0, 0.5], ["Hg", "2d", "1/3", "2/3", 0.8281], ["F", "3e", 0.5, 0, 0], ["F", "6i", 0.1646, 0.8354, 0.6634]], "relaxed_in": "r²SCAN", "before_relaxation": {"source": "a calculated one from the Alexandria database", "space_group": "P-3m1", "cell": {"a": 6.525, "c": 8.001}, "sites": [["Cs", "1a", 0, 0, 0], ["Cs", "2d", "1/3", "2/3", 0.3355], ["Ag", "1b", 0, 0, 0.5], ["Hg", "2d", "1/3", "2/3", 0.8285], ["F", "3e", 0.5, 0, 0], ["F", "6i", 0.1651, 0.8349, 0.6642]]}}, "values": {"formation_energy_eV_per_atom": -2.148, "energy_above_hull_meV_per_atom": 16, "cohesive_energy_eV_per_atom": 3.06, "band_gap_eV": 0.0, "states_at_fermi_level_per_eV_per_atom": 0.14, "unenhanced_sommerfeld_coefficient_mJ_per_K2_per_mol_of_atoms": 0.33, "density_g_per_cm3": 6.41, "volume_Å3_per_atom": 18.62, "magnetic_order": "antiferromagnetic", "kind_of_order_is_decided_in_this_method": false, "net_moment_μB_per_formula_unit": 0.0, "formation_energy_with_spin_orbit_eV_per_atom": -2.143, "band_gap_with_spin_orbit_eV": 0.0, "states_at_fermi_level_with_spin_orbit_per_eV_per_atom": 0.14, "dimensions_of_bonding": 3, "is_polar": false, "nearest_neighbours_Å": {"Ag–F": 2.23, "Hg–F": 2.28, "Cs–F": 3.19}, "neighbours": {"Cs1": "12 F (6 at 3.20 and 6 at 3.21 Å) [CsF₁₂ cuboctahedron]", "Cs2": "12 F (3 at 3.19, 6 at 3.20 and 3 at 3.22 Å) [CsF₁₂ cuboctahedron]", "Ag": "6 F at 2.23 Å [AgF₆ octahedron]", "Hg": "6 F (3 at 2.28 and 3 at 2.29 Å) [HgF₆ octahedron]", "F1": "2 Hg at 2.29 Å (180° apart) and 4 Cs (2 at 3.20 and 2 at 3.22 Å)", "F2": "1 Ag at 2.23 Å, 1 Hg at 2.28 Å (Ag–F–Hg 180°) and 4 Cs (1 at 3.19, 2 at 3.20 and 1 at 3.21 Å)"}, "shortest_distances_of_other_pairs_Å": {"Cs–Hg": 3.87, "Cs–Ag": 3.92}, "lowest_mixture_of_other_formulas": [{"formula": "CsHgF3", "space_group": "Pm-3m", "share_of_atoms": 0.667, "formation_energy_eV_per_atom": -2.203, "structure_is_from": "the Materials Project"}, {"formula": "CsAgF3", "space_group": "I4/mcm", "share_of_atoms": 0.333, "formation_energy_eV_per_atom": -2.085, "structure_is_from": "the Materials Project"}], "energy_above_that_mixture_meV_per_atom": 16}, "notes_on_the_results": {"notes": ["Through its 6 F, Ag shares corners with 6 Hg. Through its 6 F, Hg shares corners with 3 Ag and 3 Hg (Hg–F–Hg 180°). That count leaves out Cs.", "The magnetic order is undecided, since the lowest states are too close to rank with confidence.", "The Ag ions lie on a symmetry axis and, by a rough count from the net moment, may have their d level partly filled, and no run started from a Jahn–Teller distortion that alternates from ion to ion. So r²SCAN could have missed a gap that needs such a distortion, or an order of the orbitals or charges.", "Its Fermi level lies about 0.2 eV below a gap of about 1.2 eV, with 2 holes between them for every 30 atoms."]}, "run_times": {"relaxation_and_ground_state": ["The learned potential PET-MAD, first guess at the structure, which DFT may not use (15 atoms): 12 s on 4 vCPUs (AMD EPYC).", "r²SCAN single point, 4 runs (15 atoms): from 17 s (100 k-points, light settings) to 35 s (144 k-points, spin-polarised, light settings) on 4 vCPUs (Intel Xeon), summing to 98 s.", "r²SCAN single point, 11 runs (spin-polarised): from 5 s (30 atoms, 50 k-points, light settings) to 97 s (60 atoms, 48 k-points, light settings) on 16 vCPUs, summing to 4.0 min.", "r²SCAN relaxation (15 atoms, 144 k-points, spin-polarised, 4 steps): 8 s on 16 vCPUs (AMD EPYC).", "r²SCAN single point with band energies (30 atoms, 243 k-points, bands at 81 k-points, spin-polarised): 1.8 min on 16 vCPUs (Intel Xeon).", "r²SCAN single point with density of states (30 atoms, 50 k-points, 400-point k-mesh for the density of states, spin-polarised): 50 s on 16 vCPUs (Intel Xeon).", "r²SCAN+SOC single point with density of states (30 atoms, 50 k-points, 400-point k-mesh for the density of states): 2.3 min on 16 vCPUs (Intel Xeon).", "Together these used 2.6 vCPU-hours."]}}